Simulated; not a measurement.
{"formula": "LaMg4Ir2", "space_group": "P4_2/mnm", "property": "optical response and colour of a metal", "method": {"name": "r²SCAN", "program": "dft", "known_error": "In our tests on 21 metals, its reflectance near 633 nm missed the measured one by 4 percentage points in the median, but by 19 to 28 in copper, TiN and AuAl₂, and in an earlier test by 38 in VN."}, "notes": ["The spectrum is that of independent particles, without local fields or spin–orbit coupling. The free electrons' damping isn't calculated, but taken as 0.1 eV. The transitions between bands are smeared by 0.1 eV, and their lifetimes, which would smooth peaks and dips, are left out.", "A reflectance is a flat surface's at normal incidence, and the colour is that of its mirror reflection in daylight. They and ε are means over polarisations. The film is free-standing and has that mean ε, and the sunlight is AM1.5G. The sphere is far smaller than the wavelength, and a value for a range is a mean over photon energy. The dip is the lowest clear local minimum from 390 to 750 nm, and its place is only rough.", "r²SCAN misplaces the f levels of La, so the transitions from or to them are unreliable.", "The lowest plasmon is taken as the first energy at which ε₁ rises through zero with an ε₂ under 2, or under 5 if that zero is sharp. The strongest peak of energy loss can lie far higher. Over 8 eV ε₁ often grazes zero, so the plasmon can be many eV wide, and another zero could have counted. Its energy hasn't been tested against measurement."], "values": {"unscreened_plasma_energy_of_free_electrons_eV": 3.72, "least_unscreened_plasma_energy_over_polarisations_eV": 3.4, "polarisation_of_plasmon_and_onset": "across c", "lowest_plasmon_eV": 10.96, "interband_onset_eV": null, "reflectance_percent": {"450 nm": 55, "550 nm": 57, "633 nm": 59, "650 nm": 60}, "permittivity_at_633_nm": {"ε1": -5.4, "ε2": 21}, "dip_in_reflectance": {"wavelength_nm": 420, "reflectance_percent": 54}, "interband_ε2": {"0.5 eV": 72, "0.75 eV": 43, "1 eV": 35, "1.25 eV": 38, "1.5 eV": 29, "2 eV": 20, "3 eV": 13, "5 eV": 5.6}, "plasmonic_quality_−ε1/ε2_at_633_nm": 0.26, "colour_CIELAB": {"L*": 81, "a*": 1, "b*": 3, "C*": 3}, "sunlight_absorbed_by_an_opaque_piece_percent": 38, "daylight_through_a_10_nm_film_percent": 24, "width_of_hyperbolic_range_eV": 0.0, "absorption_of_a_small_sphere_in_water_um2_per_um3": {"400 to 700 nm": 16, "700 to 1350 nm": 4.6}, "mean_interband_ε2_from_800_to_2500_nm": 41}, "structure": {"cell": {"a": 8.391, "c": 4.048}, "sites": [["La", "2a", 0, 0, 0], ["Mg", "8i", 0.1626, 0.5995, 0], ["Ir", "4f", 0.3102, 0.3102, 0]], "relaxed_in": "r²SCAN", "starting_structure": "a calculated one from the Alexandria database"}, "ground_state": {"method": "r²SCAN", "program": "dft", "energy_above_hull_meV_per_atom": 43, "magnetic_order": "none"}, "notes_on_the_results": {"notes": ["The free electrons' plasma energy is 3.72 eV (3.9 across c and 3.4 along c). The plasmon is given for light polarised across c, where the crystal conducts best. With the transitions between bands, the lowest plasmon lies at 10.96 eV, where that polarisation's ε₁ rises through zero and ε₂, with the free electrons' part, is 1.3.", "For light polarised across c, the ε₂ of the transitions between bands is already over 1 at 0.3 eV, the lowest energy that is looked at, so no onset is given. A clear window, in which it stays under 1 just above the plasmon, is looked for only where the plasmon lies under 5 eV.", "At 633 nm, depending on the polarisation, it reflects 58% across c and 63% along c, a contrast of 5 points.", "The absorption of a small sphere of it in water has no strong, clear peak between 0.5 and 5 eV, but rises to 96 μm² per μm³ by 5 eV. The sphere's plasmon needs ε₁ near −3.5 and a small ε₂.", "From 0.86 eV to 1.27 eV, ε₁ is negative for one polarisation and positive for another, and that is the widest of several such stretches. But to count as hyperbolic it has to be larger in size than ε₂ in both, and no such range is 0.05 eV wide. Within that stretch it comes nearest at 0.97 eV, where ε is −7.3 + 37i across c and 7.7 + 37i along c."]}, "run_times": {"this_property": ["r²SCAN single point with independent-particle optics (14 atoms, 216 k-points, 214 bands, k·p interpolation between the k-points): 2.9 min on 4 vCPUs (Intel Xeon)."]}}